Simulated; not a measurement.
{"formula": "MgCrO(PO4)", "space_group": "C2/c", "property": "altermagnetism and spin splitting", "method": {"name": "r²SCAN+U (U = 1 eV on Cr)", "program": "dft", "known_error": "Its classing of a given order agreed with a second analysis for all 137 antiferromagnets in our tests, so it is as sure as the calculated order and structure."}, "notes": ["The remaining notes are on the crystal's structure and ground state.", "In our tests on oxides, the gap in r²SCAN with a U missed measured ones by 0.5 eV on average, and was about as often too wide as too narrow.", "r²SCAN+U can choose the wrong magnetic order, or give one to a crystal that really has none."], "values": {"is_altermagnet": false, "largest_spin_moment_within_a_sphere_μB": 2.29, "best_other_order_less_best_altermagnet_meV_per_magnetic_atom": -1.3}, "structure": {"cell": {"a": 7.168, "b": 8.06, "c": 6.961, "beta": 117.42}, "sites": [["Mg", "4e", 0, 0.3148, 0.25], ["Cr", "4a", 0, 0, 0], ["P", "4e", 0, 0.6454, 0.25], ["O", "4e", 0, 0.0828, 0.25], ["O", "8f", 0.0284, 0.248, 0.5817], ["O", "8f", 0.183, 0.4799, 0.8602]], "relaxed_in": "r²SCAN+U (U = 1 eV on Cr)", "starting_structure": "a calculated one from the Alexandria database"}, "ground_state": {"method": "r²SCAN+U", "program": "dft", "energy_above_hull_meV_per_atom": 104, "magnetic_order": "antiferromagnetic"}, "notes_on_the_results": {"notes": ["In the calculated order, spins are opposed in all of the Cr–Cr pairs at 3.48 Å. The real crystal's pattern can be another.", "It isn't an altermagnet, since a translation takes one spin's atoms to the other's, which makes the two spins' bands the same at every k-point. Of the orders that were searched, the best altermagnet lies 1.3 meV per Cr higher. That compares the best order of each sort on the structure and k-points of the search's rougher runs, and so leaves out what each gains by relaxing."]}}